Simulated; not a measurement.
{"formula": "Ti2V2Ga", "space_group": "C2/m", "property": "electric field gradients and quadrupole couplings", "method": {"name": "r²SCAN", "program": "dft", "known_error": "In our tests on 74 crystals, none a known magnet or with a U, 83 quadrupole couplings lay typically 10% from the measured ones, but small ones can be far off, and in four salts with nearly degenerate d orbitals Fe's Mössbauer splittings were mostly 1.6 to 3 times too large."}, "notes": ["The gradients are for atoms at rest. Vzz is the tensor's principal value of largest size. A coupling is the size of eQVzz/h, for the isotope's tabulated quadrupole moment Q (Stone, IAEA, INDC(NDS)-0833, 2021).", "The gradients are those of the magnetic state, whose order, uneven filling of the orbitals or slight distortion can give a site a gradient or an asymmetry that the structure's symmetry forbids. Where it makes a site's atoms differ, the largest is given. An NQR line leaves out the hyperfine field of that order, which would split it.", "The remaining notes are on the crystal's structure and ground state.", "r²SCAN can give a metal moments that are too large, or that the real one lacks, and can choose the wrong order."], "caution": "Some of these results are doubtful; see the notes after them.", "structure": {"cell": {"a": 13.072, "b": 4.194, "c": 2.807, "beta": 93.21}, "sites": [["Ti", "4i", 0.3926, 0, 0.5399], ["V", "4i", 0.2062, 0, 0.8479], ["Ga", "2a", 0, 0, 0]], "relaxed_in": "r²SCAN", "starting_structure": "a calculated one from the Alexandria database"}, "values": {"sites": {"Ti": {"Vzz_1e21_V_per_m2": 1.79, "asymmetry": 0.22, "isotope": "49Ti", "quadrupole_coupling_size_MHz": 10.7, "highest_NQR_line_MHz": 2.28}, "V": {"Vzz_1e21_V_per_m2": 2.68, "asymmetry": 0.14, "isotope": "51V", "quadrupole_coupling_size_MHz": 3.37, "highest_NQR_line_MHz": 0.721}, "Ga": {"Vzz_1e21_V_per_m2": 8.58, "asymmetry": 0.26, "Vzz_axis": "at 85° to its shortest bond (to V)", "isotope": "69Ga", "quadrupole_coupling_size_MHz": 35.5, "highest_NQR_line_MHz": 17.9}}}, "ground_state": {"method": "r²SCAN", "program": "dft", "energy_above_hull_meV_per_atom": 89, "magnetic_order": "antiferromagnetic"}, "notes_on_the_results": {"notes": ["By Löwdin's projections, Ga's p orbital along the axis of Vzz holds 0.77 electrons, and the two across it 1.02 each on average. These counts move charge from anions to cations, so they compare only between sites with like neighbours, and to about 0.03 electron. In our tests such counts followed large changes of a gradient, but not always those of about 10%.", "At Ti and V, a coarser mesh of k-points may change the gradient by up to a quarter, or by 0.04 × 10²¹ V/m² where it is small."]}, "run_times": {"this_property": ["r²SCAN single point with electric field gradients, 2 runs (10 atoms, spin-polarised): 2.1 min (1,200 k-points) and 3.4 min (2,700 k-points) on 16 vCPUs.", "r²SCAN single point (10 atoms, 576 k-points, spin-polarised): 80 s on 16 vCPUs (Intel Xeon).", "Together these used 1.8 vCPU-hours."]}}